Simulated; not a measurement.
{"formula": "RbHS2O7", "space_group": "P2_1/c", "property": "band gap", "method": {"name": "HSE06, without phonons or spin–orbit coupling, but for the values that name the coupling", "program": "dft"}, "notes": ["Coordinates of k are in the reciprocal axes of the conventional cell."], "structure": {"cell": {"a": 7.316, "b": 10.857, "c": 8.614, "beta": 106.52}, "sites": [["Rb", "4e", 0.1563, 0.1997, 0.0336], ["H", "4e", 0.393, 0.5522, 0.2067], ["S", "4e", 0.1795, 0.5568, 0.8912], ["S", "4e", 0.4163, 0.5947, 0.679], ["O", "4e", 0.0205, 0.6253, 0.7928], ["O", "4e", 0.1877, 0.0718, 0.3543], ["O", "4e", 0.2258, 0.5878, 0.0619], ["O", "4e", 0.2424, 0.5925, 0.5509], ["O", "4e", 0.3747, 0.6197, 0.8479], ["O", "4e", 0.4377, 0.1815, 0.823], ["O", "4e", 0.4935, 0.0383, 0.1941]], "relaxed_in": "r²SCAN", "starting_structure": "a calculated one from the Materials Project"}, "values": {"band_gap_eV": 7.48, "gap_type": "direct", "valence_top_at": "Γ", "conduction_bottom_at": "Γ", "least_direct_gap_eV": 7.48, "band_gap_with_spin_orbit_eV": 7.48}, "ground_state": {"method": "r²SCAN", "program": "dft", "energy_above_hull_meV_per_atom": 0, "band_gap_eV": 6.25, "magnetic_order": "none"}, "notes_on_the_results": {"notes": ["The valence bands are as high at a point near k = (0.13, 0, 0.2), to within 0.01 eV.", "Spin–orbit coupling doesn't change the gap in r²SCAN on this structure, and so is taken not to change HSE06's."], "on_the_method": {"known_error": "In our tests on 19 crystals other than halides to which it gave over 6 eV, HSE06 missed the measured gap, mostly an edge of absorption, by 0.65 eV on average, and was usually too narrow."}}, "run_times": {"this_property": ["HSE06 single point with band energies (44 atoms, 8 k-points, bands at 5 k-points): 30 s on 32 vCPUs (AMD EPYC).", "r²SCAN+SOC single point with band energies (44 atoms, 20 k-points, with a search for the band edges over many further k-points): 39 s on 16 vCPUs (AMD EPYC).", "Together these used 26 vCPU-minutes.", "Of these, the runs added for a study of the band edges with spin–orbit coupling (methods run: r²SCAN+SOC) used 10 vCPU-minutes.", "A calculation may also rest on runs that weren't added for it."]}}